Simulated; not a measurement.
{"formula": "SmHoO2Se", "space_group": "P2_1/m", "property": "refractive index and optical absorption", "method": {"name": "r²SCAN by independent particles, moved to HSE06's gap, without excitons, local fields, phonons or spin–orbit coupling", "program": "our DFT code", "known_error": "We have no test with 4f electrons held in the core, and in our tests on 54 other crystals with direct gaps over 1.2 eV, it missed the refractive index measured below the gap by 3% on average."}, "notes": ["The 4f electrons of Sm and Ho are held in the core, so every transition from or to them is missing, and the real crystal can absorb light below these onsets.", "The onsets share the error of HSE06's gap. In our tests on six semiconductors with 4f electrons in the core, HSE06's gap was narrower than the measured one, mostly an edge of absorption, by 0.35 eV on average and by up to 0.6.", "Coordinates of k are in the reciprocal axes of the conventional cell.", "The remaining notes are on the crystal's structure and ground state.", "Sm and Ho are calculated as trivalent, with their 4f electrons held in the core, so those moments and levels are left out. Their PAW files are pslibrary's, regenerated with an added f projector that was set by agreement with VASP.", "Sm's empty 4f level may really lie below the conduction band, and narrow the gap.", "The gap in r²SCAN is usually too narrow, unless a real 4f level lies inside it."], "structure": {"cell": {"a": 6.516, "b": 4.024, "c": 7.626, "beta": 107.74}, "sites": [["Sm", "2e", 0.1871, 0.25, 0.4268], ["Ho", "2e", 0.1731, 0.25, 0.9184], ["O", "2e", 0.9828, 0.25, 0.6274], ["O", "2e", 0.9855, 0.25, 0.1146], ["Se", "2e", 0.5471, 0.25, 0.2552]], "relaxed_in": "r²SCAN", "starting_structure": "a calculated one from the Alexandria database"}, "values": {"refractive_index_at_long_wavelengths": 2.22, "electronic_permittivity": 4.94, "refractive_index_at_589_nm": 2.31, "refractive_index_at_589_nm_by_polarisation": {"perpendicular to the bc plane": 2.23, "along b": 2.29, "along c": 2.39}, "birefringence_at_long_wavelengths": 0.125, "birefringence_at_589_nm": 0.154, "abbe_number": 20, "onset_of_direct_absorption_at_1_per_μm_eV": 3.86, "onset_above_band_gap_eV": 0.29, "onset_of_direct_absorption_at_10_per_μm_eV": 4.47, "direct_absorption_at_589_nm_per_μm": 0, "efficiency_of_an_ideal_solar_cell_0.5_μm_thick_by_direct_absorption_percent": 0.2}, "ground_state": {"method": "r²SCAN", "program": "our DFT code", "energy_above_hull_meV_per_atom": 9, "magnetic_order_without_4f_moments": "none"}, "notes_on_the_results": {"notes": ["Every transition is moved up by 0.40 eV, which makes the least direct gap 3.78 eV, as in HSE06. The band gap in HSE06 is 3.57 eV, and without phonons nothing is absorbed between the two.", "The transition across r²SCAN's least direct gap, at the zone-boundary point k = (0.5, 0, 0), is allowed: its Kane energy 2|p|²/m is 1.20 eV, as a mean over polarisations.", "Some polarisation reaches 1 per μm at 3.79 eV, and at 4.35 eV all of them do, a spread of 0.56 eV. The first polarisation lies along b and the last nearly perpendicular to the bc plane, 90° apart.", "Up to 11 eV, the mean ε₂, smoothed by 0.1 eV, has peaks of 6.9 at 5.0 eV, 6.8 at 6.7 eV and 7.6 at 7.9 eV."]}, "run_times": {"this_property": ["Our DFT code, HSE06 single point with band energies (10 atoms, 45 k-points, bands at 8 k-points): 2.1 min on 16 vCPUs (Intel Xeon).", "Our DFT code, r²SCAN single point with independent-particle optics (10 atoms, 96 k-points, 48-point k-mesh for the optics, 108 bands, k·p interpolation between the k-points): 75 s on 4 vCPUs (Intel Xeon).", "Our DFT code, r²SCAN single point with independent-particle optics (10 atoms, 96 k-points, 1 k-point for the optics, 39 empty bands): 28 s on 4 vCPUs (Intel Xeon).", "Together these used 41 vCPU-minutes."]}}